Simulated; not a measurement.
{"formula": "Na3Ti2O2(PO4)2F", "space_group": "Fmm2", "property": "orbital make-up of the electronic states", "method": {"name": "r²SCAN, with Löwdin's projections of the states", "program": "our DFT code", "known_error": "In our tests on 61 crystals, our DFT code and VASP agreed within 0.05 eV on a centre and 1 point on a share nine times in ten, but another choice of orbitals often changes a share by 10 to 60% of itself, and typically moves a centre by 0.1 eV, or by 0.3 for an early metal's d and 0.7 for a metal's p."}, "notes": ["Our DFT code projects the states on free atoms' orbitals, made orthogonal by Löwdin's method, and our own script averages over energy, so counts and shares are approximate.", "A shell's centre is the mean energy of the middle 80% of its filled states, over all its element's atoms, and its marks are the means around their 10% and 90% points. Its count includes its share of the bonds, so a formally empty shell has one too.", "What a shell has below the lowest energy that is counted, as in the 2s bands of N, O and F, is left out, so its count can be short.", "Energies are from the valence-band top, and states are counted down to −12 eV. A shell may have gaps between its marks, so its centre is a mean and needn't be a level. Weight in a distant band can pull a mark far out, and the centre too.", "The shares of the highest filled and the lowest empty state are means over any states that are degenerate with them. Those within 0.3 eV can differ, since a flatter band nearby can outweigh that state.", "The rest of the states lies in shells that aren't named, such as most elements' outer s, or in no orbital, as between the atoms. Most metals' empty p shells aren't projected on, so their neighbours' counts and shares take in part of that weight.", "The remaining notes are on the crystal's structure and ground state.", "In a wide-gap oxide of Ti, V, Nb, Ta, Mo or W, the gap in r²SCAN is typically 0 to 15% below the measured edge of absorption, by our tests."], "values": {"filled_shells": {"Ti 3d": {"electrons_per_atom": 2.0, "centre_eV": -2.69, "lower_mark_eV": -5.7, "upper_mark_eV": -0.9}, "P 3p": {"electrons_per_atom": 1.0, "centre_eV": -5.1, "lower_mark_eV": -5.9, "upper_mark_eV": -2.9}, "O 2p": {"electrons_per_atom": 5.0, "centre_eV": -2.45, "lower_mark_eV": -5.8, "upper_mark_eV": -0.7}, "F 2p": {"electrons_per_atom": 5.7, "centre_eV": -2.77, "lower_mark_eV": -4.6, "upper_mark_eV": -1.5}}, "shares_within_0.3_eV_of_the_valence_band_top_percent": {"O 2p": 98, "the rest": 1}, "shares_within_0.3_eV_of_the_conduction_band_bottom_percent": {"Ti 3d": 86, "O 2p": 10, "P 3p": 2, "the rest": 2}, "shares_of_the_highest_filled_state_percent": {"O 2p": 99, "the rest": 1}, "shares_of_the_lowest_empty_state_percent": {"Ti 3d": 86, "O 2p": 7, "P 3p": 3, "the rest": 3}}, "structure": {"cell": {"a": 9.065, "b": 10.58, "c": 9.1}, "sites": [["Na", "4a", 0, 0, 0], ["Na", "8d", 0.2148, 0, 0.2601], ["Ti", "8c", 0, 0.1988, 0.7269], ["P", "8b", 0.25, 0.25, 0.4875], ["O", "8c", 0, 0.142, 0.2155], ["O", "16e", 0.1516, 0.1659, 0.8906], ["O", "16e", 0.1586, 0.1601, 0.5843], ["F", "4a", 0, 0, 0.7459]], "relaxed_in": "r²SCAN", "starting_structure": "a calculated one from the Materials Project"}, "ground_state": {"method": "r²SCAN", "program": "our DFT code", "energy_above_hull_meV_per_atom": 5, "magnetic_order": "none"}, "run_times": {"this_property": ["Our DFT code, r²SCAN single point with density of states (18 atoms, 5×5×5 k-mesh, 11×11×11 k-mesh for the density of states): 75 s on 16 vCPUs (Intel Xeon)."]}}